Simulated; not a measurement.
{"material": "amorphous B₂Ca₂O₅ on GaN", "family": "amorphous insulators on GaN and silicon carbide", "design": {"channel": "GaN", "host": "Ca", "guest": "B", "share": 0.5, "nitrogen": 0}, "what": "one cell of amorphous B₂Ca₂O₅", "formula": "Ca28B28O70", "method": "Quenched from the melt with the learned potential PET-MAD, which also gave the vibrations, and relaxed with its cell in r²SCAN (our DFT code). The gap with vibrations is from one snapshot, so its difference from the gap at rest is noisy. A gap is at Γ. It passes over one filled level for every 20 anions, and up to as many empty ones that are spread over fewer than ten atoms. The optical permittivity is from r²SCAN in VASP.", "check_against_measurements": {"summary": "Barriers for holes were compared with 18 photoemission values from three groups, mostly of simple oxides on GaN. A change of insulator within one group's values was 0.63 eV off, against 1.03 eV for predicting no change, but among the metal oxides alone it was hardly better than predicting no change. Barriers for electrons failed the same check (1.6 eV off, no better than no change), and oxynitrides, the interface's own dipole and the other properties are unchecked.", "properties": {"barrier for holes": {"bar": "missed, with an error in a change of 0.63 eV, where 0.5 was allowed and predicting no change gives 1.03", "least_change_taken_as_resolved": "0.65 eV"}}, "failed": {"barrier for electrons": "an error in a change of 1.63 eV, against a bar of 0.50 and 1.60 for predicting no change"}}, "known_limit": "Against 12 measured cases on GaN and SiC, ten of this method's conduction edges were within about 0.8 eV, as often high as low. MgO's was about 3 eV too low, and that of an oxide of Al and Ti 1.5 eV too high. So a change in the barrier for electrons between insulators was no better than predicting none.", "caveats": ["By our own rule, a cell is partly crystallised if its cations' strongest Bragg peak is over half a perfect crystal's. Glassy ones have 0.15 to 0.4 of it, and some lie between.", "The hybrid's gaps of these glasses can miss those of real films by about 2 eV either way. Silica's is 9.9 eV against a measured 8.9 (Afanas'ev and Stesmans, 2000), and MgO's barriers on GaN are 2.3 eV for holes and 0.1 for electrons, against a measured 1.2 and 2.8 (Supardan and colleagues, 2019)."], "quench_ps": 14.7, "partly_crystallised": false, "density_g_cm3": 2.412, "optical_permittivity_zz": 2.573, "gap_ev": {"r2scan": 4.26, "hse06": 5.355, "dielectric_dependent_pbe0": 7.389, "dielectric_dependent_pbe0_with_vibrations": 7.392}, "cations": {"B": {"anions_around": 2.964, "median_bond_angstrom": 1.371}, "Ca": {"anions_around": 5.857, "median_bond_angstrom": 2.363}}, "largest_force_left_ev_angstrom": 0.041, "structure_from_learned_potential": {"lattice_angstrom": [[12.08, 0.0, 0.0], [0.0, 12.08, 0.0], [0.0, 0.0, 12.08]], "sites_fractional": [["O", 0.8959, 0.6616, 0.6642], ["Ca", 0.7465, 0.8807, 0.3878], ["O", 0.3445, 0.8449, 0.7855], ["B", 0.804, 0.7447, 0.1604], ["O", 0.9365, 0.8406, 0.3781], ["O", 0.5687, 0.2843, 0.818], ["O", 0.8453, 0.8479, 0.2093], ["O", 0.4919, 0.0556, 0.5317], ["B", 0.5672, 0.9898, 0.5828], ["B", 0.6764, 0.0708, 0.2753], ["O", 0.9494, 0.376, 0.1497], ["O", 0.2682, 0.9574, 0.9293], ["O", 0.7317, 0.7074, 0.4396], ["O", 0.1809, 0.605, 0.2335], ["Ca", 0.6082, 0.3318, 0.2802], ["O", 0.3895, 0.7188, 0.1587], ["B", 0.0359, 0.129, 0.8937], ["O", 0.9917, 0.7996, 0.557], ["B", 0.067, 0.5396, 0.8878], ["B", 0.6749, 0.4287, 0.5142], ["B", 0.6408, 0.5037, 0.1586], ["Ca", 0.6529, 0.0287, 0.8019], ["Ca", 0.1388, 0.5246, 0.3879], ["Ca", 0.3495, 0.0069, 0.6801], ["B", 0.9592, 0.3315, 0.2525], ["B", 0.7822, 0.0031, 0.5886], ["O", 0.6171, 0.9738, 0.264], ["B", 0.5108, 0.1986, 0.8716], ["Ca", 0.4242, 0.0246, 0.0057], ["B", 0.7315, 0.4492, 0.8076], ["O", 0.2701, 0.2399, 0.4593], ["O", 0.0297, 0.541, 0.9937], ["O", 0.8258, 0.5028, 0.841], ["O", 0.7118, 0.1155, 0.982], ["B", 0.224, 0.9752, 0.4454], ["O", 0.5307, 0.2025, 0.9884], ["O", 0.0929, 0.4436, 0.834], ["O", 0.4413, 0.2716, 0.3665], ["O", 0.2824, 0.9707, 0.3357], ["B", 0.9793, 0.7594, 0.4502], ["Ca", 0.5537, 0.4114, 0.9753], ["O", 0.3621, 0.394, 0.8625], ["O", 0.596, 0.7458, 0.8662], ["O", 0.8757, 0.6581, 0.167], ["B", 0.9995, 0.3539, 0.4662], ["B", 0.2703, 0.0309, 0.2312], ["Ca", 0.8221, 0.1876, 0.4078], ["Ca", 0.2426, 0.7686, 0.2921], ["O", 0.6824, 0.28, 0.0892], ["Ca", 0.8453, 0.5093, 0.0557], ["O", 0.99, 0.2447, 0.4854], ["O", 0.6423, 0.6764, 0.6177], ["O", 0.9765, 0.0733, 0.9795], ["Ca", 0.1187, 0.9529, 0.054], ["O", 0.9785, 0.3971, 0.3496], ["Ca", 0.2174, 0.2943, 0.7904], ["O", 0.4151, 0.5384, 0.9847], ["O", 0.2794, 0.3887, 0.3301], ["Ca", 0.9606, 0.4916, 0.6968], ["Ca", 0.4912, 0.7581, 0.7104], ["O", 0.2238, 0.8087, 0.1083], ["Ca", 0.0989, 0.367, 0.028], ["B", 0.3258, 0.7729, 0.082], ["Ca", 0.1199, 0.1754, 0.3458], ["O", 0.5329, 0.475, 0.1831], ["O", 0.0453, 0.8467, 0.212], ["O", 0.3658, 0.305, 0.6224], ["O", 0.0249, 0.0896, 0.7881], ["B", 0.6399, 0.8411, 0.909], ["O", 0.7472, 0.3433, 0.7599], ["O", 0.1255, 0.0279, 0.4479], ["O", 0.0046, 0.8025, 0.7491], ["O", 0.6372, 0.154, 0.3415], ["O", 0.6628, 0.5386, 0.0516], ["O", 0.6306, 0.4969, 0.8136], ["Ca", 0.7137, 0.9429, 0.0939], ["O", 0.3843, 0.6122, 0.6324], ["O", 0.7259, 0.4801, 0.2295], ["O", 0.1019, 0.2168, 0.9208], ["B", 0.0381, 0.7455, 0.8454], ["B", 0.6477, 0.1982, 0.0222], ["O", 0.1724, 0.0712, 0.1981], ["O", 0.4554, 0.1159, 0.8279], ["B", 0.3293, 0.6313, 0.5458], ["O", 0.8008, 0.9832, 0.696], ["O", 0.7118, 0.3422, 0.4495], ["O", 0.5816, 0.4174, 0.5741], ["O", 0.6619, 0.1824, 0.6785], ["Ca", 0.915, 0.945, 0.8419], ["B", 0.6979, 0.644, 0.5265], ["B", 0.3353, 0.3076, 0.3823], ["O", 0.6751, 0.9808, 0.5374], ["Ca", 0.0696, 0.6858, 0.1103], ["B", 0.287, 0.2389, 0.5759], ["B", 0.6625, 0.2682, 0.7455], ["B", 0.3203, 0.8637, 0.8923], ["O", 0.2759, 0.648, 0.458], ["O", 0.0019, 0.6581, 0.4147], ["O", 0.3691, 0.7922, 0.9755], ["Ca", 0.0351, 0.0863, 0.5996], ["B", 0.9627, 0.7486, 0.6535], ["O", 0.0334, 0.7991, 0.9417], ["O", 0.2214, 0.1719, 0.64], ["B", 0.9504, 0.8443, 0.2637], ["O", 0.0323, 0.4336, 0.535], ["O", 0.7025, 0.7551, 0.1184], ["Ca", 0.4654, 0.4483, 0.7094], ["Ca", 0.34, 0.5188, 0.1824], ["O", 0.7342, 0.5291, 0.511], ["B", 0.343, 0.4547, 0.9581], ["Ca", 0.5445, 0.2391, 0.5309], ["O", 0.0694, 0.6363, 0.8235], ["O", 0.3691, 0.0465, 0.18], ["Ca", 0.5327, 0.6814, 0.0368], ["Ca", 0.8643, 0.1817, 0.0982], ["O", 0.7502, 0.8665, 0.8945], ["O", 0.8574, 0.0383, 0.5133], ["Ca", 0.4627, 0.0601, 0.3447], ["Ca", 0.8396, 0.5695, 0.3503], ["Ca", 0.7417, 0.6681, 0.7779], ["O", 0.9533, 0.2203, 0.2642], ["O", 0.5748, 0.9181, 0.963], ["O", 0.7783, 0.0786, 0.2266], ["O", 0.5408, 0.9353, 0.6773], ["O", 0.2784, 0.9272, 0.5275], ["O", 0.2677, 0.4208, 0.0357]]}, "structure_after_r2scan": {"lattice_angstrom": [[11.96, 0.197, 0.052], [0.197, 12.382, -0.088], [0.052, -0.088, 11.834]], "sites_fractional": [["O", 0.8982, 0.6594, 0.6705], ["Ca", 0.7228, 0.8653, 0.3872], ["O", 0.3426, 0.8541, 0.7856], ["B", 0.7927, 0.7453, 0.1575], ["O", 0.9166, 0.8334, 0.3821], ["O", 0.5564, 0.2857, 0.8101], ["O", 0.8301, 0.8462, 0.2089], ["O", 0.4932, 0.0617, 0.5333], ["B", 0.5707, 0.9971, 0.5851], ["B", 0.6814, 0.0734, 0.2779], ["O", 0.9493, 0.3729, 0.1419], ["O", 0.2603, 0.9535, 0.9397], ["O", 0.7145, 0.6941, 0.4309], ["O", 0.1871, 0.6142, 0.2417], ["Ca", 0.6127, 0.3316, 0.2767], ["O", 0.3933, 0.7207, 0.1616], ["B", 0.0445, 0.1222, 0.8925], ["O", 0.9876, 0.7927, 0.5579], ["B", 0.0766, 0.5387, 0.8935], ["B", 0.6775, 0.4265, 0.5151], ["B", 0.6426, 0.5016, 0.1565], ["Ca", 0.6628, 0.0292, 0.8056], ["Ca", 0.1402, 0.5277, 0.391], ["Ca", 0.3444, 0.0094, 0.6742], ["B", 0.9609, 0.3299, 0.246], ["B", 0.7893, 0.0081, 0.5896], ["O", 0.6207, 0.9801, 0.2704], ["B", 0.491, 0.2098, 0.8653], ["Ca", 0.4123, 0.0362, 0.9946], ["B", 0.7322, 0.4408, 0.8087], ["O", 0.2711, 0.2433, 0.4483], ["O", 0.036, 0.5428, 0.0008], ["O", 0.8282, 0.4923, 0.837], ["O", 0.7134, 0.1146, 0.9783], ["B", 0.2331, 0.9723, 0.4425], ["O", 0.5277, 0.1952, 0.9783], ["O", 0.1035, 0.4434, 0.8385], ["O", 0.4464, 0.2753, 0.363], ["O", 0.294, 0.9724, 0.3324], ["B", 0.9686, 0.754, 0.4502], ["Ca", 0.5528, 0.4115, 0.9756], ["O", 0.3672, 0.3933, 0.8667], ["O", 0.5998, 0.7518, 0.8647], ["O", 0.8672, 0.6603, 0.1649], ["B", 0.0036, 0.3551, 0.4617], ["B", 0.2795, 0.03, 0.2275], ["Ca", 0.8274, 0.1895, 0.4058], ["Ca", 0.2536, 0.769, 0.3045], ["O", 0.6737, 0.2792, 0.0815], ["Ca", 0.849, 0.5109, 0.053], ["O", 0.9952, 0.249, 0.483], ["O", 0.635, 0.6727, 0.6177], ["O", 0.9822, 0.0715, 0.9792], ["Ca", 0.1118, 0.9486, 0.0643], ["O", 0.9834, 0.3948, 0.3438], ["Ca", 0.2425, 0.2749, 0.7941], ["O", 0.4099, 0.5388, 0.9881], ["O", 0.2872, 0.4013, 0.335], ["Ca", 0.974, 0.4936, 0.7004], ["Ca", 0.4905, 0.7687, 0.7087], ["O", 0.2227, 0.8105, 0.1206], ["Ca", 0.102, 0.3643, 0.0209], ["B", 0.3244, 0.7731, 0.0864], ["Ca", 0.1203, 0.1691, 0.3432], ["O", 0.5351, 0.4733, 0.1832], ["O", 0.0311, 0.8507, 0.2161], ["O", 0.3616, 0.3084, 0.6163], ["O", 0.0377, 0.0772, 0.7867], ["B", 0.6389, 0.8472, 0.9067], ["O", 0.7448, 0.3323, 0.7721], ["O", 0.1341, 0.0272, 0.4495], ["O", 0.0115, 0.7946, 0.7515], ["O", 0.6418, 0.1575, 0.3455], ["O", 0.6625, 0.5378, 0.0484], ["O", 0.6305, 0.4926, 0.8129], ["Ca", 0.7067, 0.9454, 0.0924], ["O", 0.3816, 0.6197, 0.6458], ["O", 0.7302, 0.475, 0.2253], ["O", 0.1058, 0.2109, 0.9174], ["B", 0.0434, 0.7394, 0.8498], ["B", 0.644, 0.1962, 0.0147], ["O", 0.1786, 0.0678, 0.195], ["O", 0.4098, 0.1496, 0.8264], ["B", 0.3231, 0.6368, 0.5594], ["O", 0.8088, 0.9805, 0.6972], ["O", 0.7181, 0.343, 0.4472], ["O", 0.5838, 0.4142, 0.5766], ["O", 0.6644, 0.1782, 0.6818], ["Ca", 0.9239, 0.9403, 0.8428], ["B", 0.6889, 0.636, 0.5238], ["B", 0.3391, 0.3145, 0.3792], ["O", 0.6806, 0.9843, 0.5381], ["Ca", 0.0703, 0.6886, 0.119], ["B", 0.287, 0.2412, 0.5674], ["B", 0.6591, 0.264, 0.7495], ["B", 0.315, 0.8638, 0.8958], ["O", 0.2676, 0.6504, 0.4711], ["O", 0.9926, 0.6551, 0.4109], ["O", 0.3611, 0.7859, 0.9738], ["Ca", 0.0372, 0.0949, 0.6002], ["B", 0.9641, 0.7435, 0.6572], ["O", 0.036, 0.7934, 0.9479], ["O", 0.2263, 0.1714, 0.6305], ["B", 0.9341, 0.8437, 0.2662], ["O", 0.0351, 0.4335, 0.5319], ["O", 0.6907, 0.7574, 0.1136], ["Ca", 0.4606, 0.452, 0.7088], ["Ca", 0.3435, 0.5226, 0.1852], ["O", 0.7334, 0.5252, 0.5139], ["B", 0.3421, 0.4541, 0.963], ["Ca", 0.5502, 0.2404, 0.5301], ["O", 0.0774, 0.632, 0.8272], ["O", 0.3783, 0.0505, 0.1764], ["Ca", 0.5308, 0.6799, 0.0314], ["Ca", 0.8647, 0.1819, 0.0898], ["O", 0.7503, 0.8724, 0.8989], ["O", 0.8625, 0.0526, 0.5187], ["Ca", 0.4653, 0.074, 0.3432], ["Ca", 0.8374, 0.5643, 0.348], ["Ca", 0.7376, 0.6539, 0.7765], ["O", 0.9545, 0.2215, 0.2579], ["O", 0.5674, 0.9268, 0.9534], ["O", 0.7793, 0.0807, 0.2195], ["O", 0.5427, 0.9445, 0.681], ["O", 0.2865, 0.9159, 0.5217], ["O", 0.2701, 0.4184, 0.0436]]}, "run_times": ["r²SCAN and HSE06 on the channel's crystal in our DFT code (4 atoms): 11 s on 16 vCPUs (Intel Xeon).", "melt, quench and vibrations of the glass with PET-MAD, 6 runs (126 atoms): 2,785 to 2,914 s each on 4 vCPUs (AMD EPYC).", "r²SCAN relaxation of the glass in our DFT code, 6 runs (126 atoms): 351 to 1,269 s each on 16 vCPUs (AMD EPYC).", "levels of the glass in our DFT code, once with HSE06 and twice with dielectric-dependent PBE0, 6 runs (126 atoms): 346 to 601 s each on 16 vCPUs (AMD EPYC, Intel Xeon).", "melt and quench of the insulator on the channel with PET-MAD, 10 runs (303 atoms): 808 to 1,700 s each on 16 vCPUs (AMD EPYC, Intel Xeon).", "r²SCAN relaxation of the stack in our DFT code, 10 runs (393 atoms): 502 to 1,156 s each on 16 vCPUs (AMD EPYC, Intel Xeon)."]}